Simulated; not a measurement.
{"formula": "Mn2CoGe", "space_group": "P4/mmm", "property": "magnetic moments under pressure", "method": {"name": "r²SCAN, from cells of slightly less and more volume with the shape and atoms relaxed, at 0 K", "program": "dft", "known_error": "In our tests of r²SCAN on three strongly magnetic metals, the net moment's fall with pressure was within 12% of the measured one in two of them, but three times too small in YFe₂, and in 29 crystals whose d ln m/d ln V was 1 or more, another meta-GGA found no magnetic order in half, and typically differed by a factor of two in the rest."}, "notes": ["r²SCAN can give V, Cr or Mn moments that are too large, or that the real metal lacks, and may then make it far too soft. In one test, on ten metals in which a third or more of the atoms were of those elements and had at least 1 μB, three bulk moduli were 24 to 43% below the measured ones, and the rest within 18%.", "The remaining notes are on the crystal's structure and ground state.", "r²SCAN puts the magnetic metals Cr, Fe and Co too low in energy beside many of their compounds, so one that has been made can seem unstable, most of all where that element is among its competing phases.", "r²SCAN can give a metal moments that are too large, or that the real one lacks, and can choose the wrong order.", "r²SCAN's large moments on Mn made several metals' volumes over 5% too large in our tests."], "caution": "The crystal's structure or ground state is in some doubt; see the notes after the results.", "values": {"log_moment_slope_with_log_volume": 0.42, "hydrostatic_bulk_modulus_GPa": 131}, "structure": {"cell": {"a": 4.032, "c": 3.28}, "sites": [["Mn", "2e", 0, 0.5, 0.5], ["Co", "1a", 0, 0, 0], ["Ge", "1c", 0.5, 0.5, 0]], "relaxed_in": "r²SCAN", "starting_structure": "a calculated one from the Alexandria database"}, "ground_state": {"method": "r²SCAN", "program": "dft", "energy_above_hull_meV_per_atom": 43, "magnetic_order": "ferromagnetic"}, "notes_on_the_results": {"notes": ["With 2% less and more volume (steps of 0.02 in ln V), and the shape and atoms relaxed, in the same magnetic order, the pressure changes by +2.70 and −2.53 GPa, which is a bulk modulus of 131 GPa. Each 1% of volume changes a by 0.32% and c by 0.37%.", "The integral of the spin density's size, which is 2.40 μB per atom, changes by −0.88% when squeezed and by +0.80% when stretched, so d ln m/d ln V is 0.42. The net moment changes by −0.061 and +0.048 μB per formula unit.", "The remaining notes are on the crystal's structure and ground state.", "The crystal's relaxation moved far from the starting structure."]}, "run_times": {"this_property": ["r²SCAN relaxation in a fixed cell, 5 runs (4 atoms, 3,920 k-points, spin-polarised, 1 step): 16 to 21 s each on 16 vCPUs (Intel Xeon), summing to 92 s."]}}